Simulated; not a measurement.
{"formula": "K2Rh2NpSe6", "space_group": "C2/m", "property": "relaxed structure and formation energy", "method": {"name": "r²SCAN+rVV10", "program": "dft", "known_error": "On compounds of Pa to Cm in our tests, with or without rVV10, it missed over 50 measured formation enthalpies by 0.07 to 0.08 eV per atom and 147 volumes by 2.2% on average."}, "notes": ["A learned potential took the relaxation's first steps, and DFT finished it. No distortion of lower symmetry was looked for, except any that an order of spins or orbitals brings, so the crystal may be unstable against one.", "The values with spin–orbit coupling rest on a further run, with no atom moved and the spins started along c. All the others leave it out. With Pa to Cm we haven't tested the coupling's effect on the formation energy against measurement, and it can differ much between functionals and between programs.", "The hull is built from a list of measured and predicted phases of these elements, in the same method. Most of those were relaxed by a learned potential and then loosely by DFT, which in a few left the potential's cell as it was.", "In our tests the cohesive energies of 22 transition metals missed by 0.4 eV per atom on average, and a compound carries its elements' errors in proportion.", "In our tests the cohesive energies of Th to Cm missed by up to 1 eV per atom.", "A label such as Se1 counts that element's sites, in the structure's order.", "The formation energy is relative to bcc K, fcc Rh, α-Np and trigonal Se.", "Our list of phases has no other structure of this formula, so none was compared.", "A partly filled 5f shell has several states in r²SCAN, and a calculation can end in one that is up to 0.1 eV per atom above the lowest, with another gap and another ranking of the magnetic orders.", "The moments on neptunium are the spins alone, without the orbital moment, which opposes the spin and is usually as large or larger. The real moments on neptunium, and their order, may be quite different, or they may vanish.", "Neptunium has no stable isotope, so this crystal is radioactive.", "With spin–orbit coupling a gap in r²SCAN+rVV10 is usually too narrow, so it needn't be nearer the real one than the gap without.", "r²SCAN+rVV10 can choose the wrong magnetic order, or give one to a crystal that really has none."], "caution": "Some of these results are doubtful; see the notes after them.", "values": {"formation_energy_eV_per_atom": -1.098, "energy_above_hull_meV_per_atom": 31, "cohesive_energy_eV_per_atom": 4.24, "band_gap_eV": 1.13, "gap_is_direct": false, "least_direct_gap_eV": 1.17, "density_g_per_cm3": 5.86, "volume_Å3_per_atom": 25.61, "magnetic_order": "antiferromagnetic", "kind_of_order_is_decided_in_this_method": true, "net_moment_μB_per_formula_unit": 0.0, "formation_energy_with_spin_orbit_eV_per_atom": -1.092, "band_gap_with_spin_orbit_eV": 1.01, "dimensions_of_bonding": 3, "is_polar": false, "nearest_neighbours_Å": {"Rh–Se": 2.51, "Np–Se": 2.8, "K–Se": 3.22}, "neighbours": {"K": "6 Se (2 at 3.22, 2 at 3.26 and 2 at 3.31 Å)", "Rh": "6 Se (2 at 2.51, 2 at 2.53 and 2 at 2.54 Å) [RhSe₆ octahedron, angles 85 to 99°]", "Np": "6 Se (4 at 2.80 and 2 at 2.81 Å) [NpSe₆ octahedron, angles 85 to 95°]", "Se1": "2 Rh at 2.54 Å (95° apart), 1 Np at 2.81 Å and 2 K at 3.31 Å", "Se2": "2 Rh at 2.51 and 2.53 Å (94° apart), 1 Np at 2.80 Å and 2 K at 3.22 and 3.26 Å"}, "shortest_distances_of_other_pairs_Å": {"K–K": 3.5, "Rh–Np": 3.69, "Rh–Rh": 3.7}, "lowest_mixture_of_other_formulas": [{"formula": "K2NpSe3", "space_group": "C2/m", "share_of_atoms": 0.545, "formation_energy_eV_per_atom": -1.635, "structure_is_from": "Alexandria"}, {"formula": "Rh2Se3", "space_group": "Pbcn", "share_of_atoms": 0.455, "formation_energy_eV_per_atom": -0.523, "structure_is_from": "the Materials Project"}], "energy_above_that_mixture_meV_per_atom": 31}, "structure": {"cell": {"a": 6.364, "b": 11.247, "c": 8.1, "beta": 103.65}, "sites": [["K", "4g", 0, 0.1554, 0], ["Rh", "4h", 0, 0.3338, 0.5], ["Np", "2c", 0, 0, 0.5], ["Se", "4i", 0.3152, 0, 0.3079], ["Se", "8j", 0.2395, 0.1841, 0.6888]], "relaxed_in": "r²SCAN+rVV10", "before_relaxation": {"source": "a calculated one from the Alexandria database", "space_group": "C2/m", "cell": {"a": 6.429, "b": 11.326, "c": 8.243, "beta": 103.78}, "sites": [["K", "4g", 0, 0.1582, 0], ["Rh", "4h", 0, 0.3335, 0.5], ["Np", "2c", 0, 0, 0.5], ["Se", "4i", 0.3112, 0, 0.3114], ["Se", "8j", 0.2384, 0.1826, 0.686]]}}, "notes_on_the_results": {"notes": ["Through its 6 Se, Rh shares edges with 3 Rh and 3 Np. Through its 6 Se, Np shares edges with 6 Rh. That count leaves out K.", "Its gap is called direct or indirect in the zone of the magnetic cell, which is twice as large as the crystal's primitive cell and folds its bands. r²SCAN puts the filled 5f levels of neptunium too high and the empty ones too low, so the real gap may be much wider than r²SCAN's.", "Its band edges weren't searched for again with spin–orbit coupling, so its gap with that may be too wide."]}, "run_times": {"relaxation_and_ground_state": ["The learned potential PET-OMat, first guess at the structure, which DFT may not use (11 atoms): 11 s on 4 vCPUs (AMD EPYC).", "r²SCAN+rVV10 single point, 8 runs (spin-polarised): from 54 s (11 atoms, 3×3×3 k-mesh, light settings) to 2.2 min (22 atoms, 12 k-points, light settings) on 4 vCPUs (Intel Xeon), summing to 12 min.", "r²SCAN+rVV10 single point, 4 runs (spin-polarised): from 32 s (22 atoms, 12 k-points, light settings) to 67 s (22 atoms, 72 k-points) on 16 vCPUs, summing to 3.4 min.", "r²SCAN+rVV10 relaxation (11 atoms, 40 k-points, spin-polarised, 7 steps): 2.1 min on 16 vCPUs (Intel Xeon).", "r²SCAN+rVV10 single point with band energies, 3 runs (22 atoms, spin-polarised): from 83 s (12 k-points, bands at 10 k-points) to 2.9 min (72 k-points, bands at 65 k-points) on 16 vCPUs (Intel Xeon), summing to 5.8 min.", "r²SCAN+rVV10+SOC single point with band energies (22 atoms, 12 k-points, bands at 10 k-points): 8.5 min on 16 vCPUs (Intel Xeon).", "Together these used 6.1 vCPU-hours."]}}